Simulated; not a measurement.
{"reaction": "[Ru(H₂O)₆]³⁺ + C₄H₄O₅²⁻ ⇌ [Ru(C₄H₄O₅)(H₂O)₄]⁺ + 2 H₂O", "what": "Binding of C₄H₄O₅²⁻, to give Ru(III) with 1 × L-malate, at a net charge of +1", "ligand": {"name": "L-malate", "as_a_neutral_molecule": "C₄H₆O₅", "SMILES_without_its_movable_protons,_and_with_its_donors_numbered": "[O-:1][C@@H](CC([O-:4])=[O:5])C([O-:2])=[O:3]"}, "about": "An equilibrium in water at 25 °C and infinite dilution, of the sort that decides what wet etches, cleans and polishes dissolve and keep in solution. A complex here has one central atom, and is given in its lowest form found, with whatever number of bound waters that has. Ions and ligands are crossed to fill series, so many of these species would really precipitate, polymerise or react further, or form too slowly to be seen, and none of that is considered.", "series": ["Binding of C₄H₄O₅²⁻, to give M(III) with 1 × L-malate, at a net charge of +1", "Binding of L, with a charge of −2, to give Ru(III) with 1 × L, at a net charge of +1", "Binding of C₄H₄O₅²⁻, to give Ru(III) with n × L-malate, at a net charge of +3 − 2n"], "method": {"solvent": "There are two models of the water, both inside a continuum. The fuller one gives each solute 12 explicit outer waters, beyond any that are bound to its centre. The other has no outer waters. The continuum has no hydrogen bonds, and hydrates small or highly charged ions too weakly, so without outer waters a reaction that neutralises charge is often too favourable by many powers of ten.", "structures": "The learned potential OrbMol-v2, with a cheap continuum and corrections from DFT, searched the number of bound waters, the donors, the protons' places, the shape and the conformation. The lowest forms were then relaxed in B3LYP-D4 by PySCF, in C-PCM water with SMD's radii, with def2-SVP on H to F, def2-TZVP on heavier atoms (less the main groups' f functions), and diffuse functions on N, chalcogens and halogens. They were ranked by their free energy in ωB97M-V, the main method, less 8 kJ/mol for each bound water, which is our estimate of its gain from outer waters. The lowest was given outer waters, as were any close second and any likely form with one or two more bound waters, which may last only among outer ones. The lowest of those was then taken, by that method and the potential's vibrations, or by DFT's own where those were in doubt. It's used in every method. The model with no outer waters uses the form from which that cluster was begun, which needn't be its own lowest. Except under its clusters, a species is described below as it is with no outer waters.", "outer_waters": "The learned potential searched about 250 arrangements of the outer waters on that form, and B3LYP-D4 relaxed the whole of the likeliest cluster in which the solute keeps its protons and ligands. Its vibrations are from one-sided differences of DFT's forces, less the potential's estimate of their anharmonic error. A solute X has the chemical potential of X(H₂O)₁₂, less that of (H₂O)₁₂ at a twelfth of the liquid's concentration. One minimum so stands for the liquid's many arrangements. Bound waters may come off as it relaxes, which leaves more than 12 outer ones, and those further ones are subtracted at water's own chemical potential. The solute's conformation isn't searched again among the waters, so it may keep an inner hydrogen bond that they would really open. A free ligand, or an ion with only water's ligands, usually has the mean of two or three independent searches. Any CCSD(T) value with outer waters is ωB97M-V's, plus what CCSD(T) changes in the reaction without them, in which each proton is for this counted as H₃O⁺ less H₂O. There is none if a species has another form among the waters.", "free_energies": "All methods share the terms for nuclear motion: a rigid rotor with B3LYP-D4's unscaled harmonic vibrations, from differences of its forces, with Grimme's free-rotor entropy for modes under about 100 cm⁻¹. Small imaginary wavenumbers, which waters' nearly free turns often give, count as real. The terms include the spin's multiplicity and the symmetry number, which for a complex and its clusters is that of its donors on the nearest ideal polyhedron, halved if it's chiral and its ligand isn't. A linear complex has the whole molecule's, if that is larger. Other forms, conformers and orbital degeneracy aren't counted. Solutes are at 1 mol/L, and water is the pure liquid.", "energies": "Final energies are single points by PySCF, in the def2-TZVPD basis with density fitting, in SMD's continuum of water at 25 °C, with SMD18's radii for Br and I and at least 2 Å for each metal. Elements past Kr have def2's scalar-relativistic core potentials, and there is no other relativity, no spin–orbit coupling and no counterpoise correction. The second continuum is C-PCM, with 1.2 times the van der Waals radii (1.32 Å for H, and at least 2.4 Å for metals) and no surface tensions. The values in a vacuum are on the same structures. There most ions with two or more negative charges don't bind their last electrons, which only the basis holds in. Open shells are unrestricted. Several fillings of the centre's open shell were tried where its levels lie close.", "water": "With outer waters, a water molecule's chemical potential is the step from (H₂O)₁₂ to (H₂O)₁₃, by the means of about 16 searches of each. Without them, it's that of one molecule in the continuum, at 55.34 mol/L.", "properties": "Charges, spins and Wiberg's bond orders are of ωB97M-V's orbitals in SMD, in intrinsic atomic orbitals that are built on the free atoms' Hartree–Fock orbitals. The frontier levels are that calculation's too, where the lowest empty one is often a diffuse state, and the dipole is about the centre of mass.", "tests": "Of 464 species that were searched again with twice the starts, 13 came out over 14 kJ/mol lower with outer waters, which is 2.5 powers of ten in a constant, and 13 as much higher. The largest fall was 25 kJ/mol. Of 925 searches of outer waters on ions that had several, 1 ended over 25 kJ/mol above their middle one, or the lower of two. Such a stray is left out, but wouldn't be noticed in a complex with a ligand, which nearly always has only one. In 189 reactions with no outer waters, ωB97M-V/def2-QZVPPD was 2.9 kJ/mol from the main method on average (4.2% of their free energies' mean size). In 189 reactions with no outer waters, ωB97M-V by Psi4 was 0.9 kJ/mol from the main method on average (1.3% of their free energies' mean size).", "runs": "The runs below include those on rival forms, whose warnings needn't apply to the forms that are used."}, "results": [{"model": "with 12 outer waters", "equation": "[Ru(H₂O)₆]³⁺ + C₄H₄O₅²⁻ ⇌ [Ru(C₄H₄O₅)(H₂O)₄]⁺ + 2 H₂O", "known_error": "Against 553 binding constants that were measured, or follow from measured constants, ωB97M-V's values with 12 outer waters were 2.5 powers of ten off on average (50% of their mean size), with a mean error of +1.8. The other methods' average misses were: PBE0-D3(BJ) 3.3, r²SCAN-D4 2.9, CCSD(T) 2.5 (on 131). Between like-charged cases that differ only in the ion or the ligand, the 2741 changes were off by 67% of their measured mean size, and 92% of the 1754 of a power of ten or more had the right sign. Within one oxidation state, the 2708 changes were off by 67% of their measured mean size, and 92% of the 1736 of a power of ten or more had the right sign. The check of ωB97M-V, whose marks were 2 powers of ten, 50% and 85%, was missed. For the 80 with a ligand that we class, like this one, as binding by three or more donors, the mean error was +6.2, with a standard deviation of 4.0. For the 22 with this case's charges, the mean error was +1.6, with a standard deviation of 1.7. Too few have this ion or this ligand to give an error for those.", "scatter": "Independent searches of one solute's outer waters scatter by about 6 kJ/mol, which here is a standard deviation of about 1.3 in the value.", "log₁₀ K of binding": {"ωB97M-V": 11.2, "PBE0-D3(BJ)": 13.5, "r²SCAN-D4": 14.0}, "agreement": "The 3 methods agree in sign, and span 2.8, or 25% of ωB97M-V's value. They share the structures and the model of the water, whose errors aren't in that spread."}, {"model": "with no outer waters", "equation": "[Ru(H₂O)₆]³⁺ + C₄H₄O₅²⁻ ⇌ [Ru(C₄H₄O₅)(H₂O)₄]⁺ + 2 H₂O", "known_error": "Against 553 binding constants that were measured, or follow from measured constants, ωB97M-V's values with no outer waters were 9.3 powers of ten off on average (185% of their mean size), with a mean error of +9.3. The other methods' average misses were: PBE0-D3(BJ) 10.0, r²SCAN-D4 10.1, LC-ωPBE-D3(BJ) 10.4, CCSD(T) 9.1 (on 188). Between like-charged cases that differ only in the ion or the ligand, the 2741 changes were off by 121% of their measured mean size, and 93% of the 1754 of a power of ten or more had the right sign. Within one oxidation state, the 2708 changes were off by 120% of their measured mean size, and 93% of the 1736 of a power of ten or more had the right sign. The check of ωB97M-V, whose marks were 2 powers of ten, 50% and 85%, was missed. For the 80 with a ligand that we class, like this one, as binding by three or more donors, the mean error was +16.8, with a standard deviation of 9.9. For the 22 with this case's charges, the mean error was +14.4, with a standard deviation of 6.3. Too few have this ion or this ligand to give an error for those.", "log₁₀ K of binding": {"ωB97M-V": 28.5, "PBE0-D3(BJ)": 29.6, "r²SCAN-D4": 31.2, "LC-ωPBE-D3(BJ)": 28.2}, "agreement": "The 4 methods agree in sign, and span 3.0, or 11% of ωB97M-V's value. They share the structures and the model of the water, whose errors aren't in that spread.", "in_another_continuum": {"ωB97M-V in C-PCM": 44.4}}], "free_energy's_parts_kJ_per_mol": {"ωB97M-V energy in a vacuum": -2481.4, "ωB97M-V SMD solvation": 2338.5, "B3LYP-D4 nuclear motion, with spin and symmetry": -20.0, "total with no outer waters": -162.8, "ωB97M-V change to the model with outer waters": 98.9, "total with 12 outer waters": -63.9}, "second_search": {"about": "The species were searched again, with twice the starts and other random numbers, and their outer waters once more. The record's other values are the first search's.", "equation": "[Ru(H₂O)₆]³⁺ + C₄H₄O₅²⁻ ⇌ [Ru(C₄H₄O₅)(H₂O)₄]⁺ + 2 H₂O", "ωB97M-V's log₁₀ K of binding": {"with 12 outer waters": 10.1, "with no outer waters": 28.7}, "ωB97M-V_free_energy_above_the_first_search's_form_with_no_outer_waters_kJ_per_mol": {"[Ru(H₂O)₆]³⁺": -1.1, "C₄H₄O₅²⁻": 0.1, "[Ru(C₄H₄O₅)(H₂O)₄]⁺": -1.9}}, "species": [{"species": "[Ru(H₂O)₆]³⁺", "spin": "doublet", "spins_tried": ["doublet"], "ωB97M-V_⟨S²⟩": 0.752, "coordination_number": 6, "shape": "octahedral", "bonds_to_the_centre": [{"donor": "H₂O", "B3LYP-D4_lengths_Å": [2.025, 2.026, 2.033, 2.034, 2.084, 2.084], "ωB97M-V_bond_orders": [0.41, 0.41, 0.41, 0.41, 0.35, 0.35]}], "ωB97M-V_charges_e": {"Ru": 1.47, "H₂O, on average": 0.26}, "ωB97M-V_spin_on_the_centre": 0.92, "most_positive_proton": {"on": "O", "ωB97M-V_charge_e": 0.459, "B3LYP-D4_bond_length_Å": 0.975}, "ωB97M-V_levels_eV": {"highest filled": -10.667, "lowest empty": -1.834}, "ωB97M-V_dipole_D": 0.03, "ωB97M-V_SMD_solvation_energy_kJ_per_mol": -1990.6, "B3LYP-D4_zero_point_energy_kJ_per_mol": 409.2, "symmetry_number": 24, "searched": {"relaxations by the learned potential": 396, "constitutions ranked by DFT": 6, "forms that DFT began to relax": 10}, "its_clusters_with_outer_waters": [{"hydrogen_bonds_given_to_the_outer_waters": 12, "hydrogen_bonds_taken_from_them": 2, "ωB97M-V_charge_on_them_e": 0.99, "B3LYP-D4_bonds_to_the_centre_Å": {"H₂O": [2.018, 2.02, 2.039, 2.05, 2.105, 2.11]}, "ωB97M-V_chemical_potential_less_that_with_no_outer_waters_kJ_per_mol": -108.7}, {"hydrogen_bonds_given_to_the_outer_waters": 12, "hydrogen_bonds_taken_from_them": 2, "ωB97M-V_charge_on_them_e": 0.98, "B3LYP-D4_bonds_to_the_centre_Å": {"H₂O": [2.026, 2.027, 2.041, 2.057, 2.096, 2.103]}, "ωB97M-V_chemical_potential_less_that_with_no_outer_waters_kJ_per_mol": -104.3}, {"hydrogen_bonds_given_to_the_outer_waters": 12, "hydrogen_bonds_taken_from_them": 2, "ωB97M-V_charge_on_them_e": 1.02, "B3LYP-D4_bonds_to_the_centre_Å": {"H₂O": [2.021, 2.027, 2.031, 2.058, 2.094, 2.121]}, "ωB97M-V_chemical_potential_less_that_with_no_outer_waters_kJ_per_mol": -104.6}]}, {"species": "C₄H₄O₅²⁻", "spin": "singlet", "the_ligands'_movable_protons_are_on": {"alcohol O": 1}, "most_positive_proton": {"on": "O", "ωB97M-V_charge_e": 0.385, "B3LYP-D4_bond_length_Å": 0.98}, "ωB97M-V_most_negative_donor's_charge_e": -0.79, "ωB97M-V_levels_eV": {"highest filled": -9.308, "lowest empty": 1.09}, "ωB97M-V_dipole_D": 3.15, "ωB97M-V_SMD_solvation_energy_kJ_per_mol": -828.4, "B3LYP-D4_zero_point_energy_kJ_per_mol": 221.4, "symmetry_number": 1, "searched": {"relaxations by the learned potential": 220, "constitutions ranked by DFT": 3, "forms that DFT began to relax": 3}, "its_clusters_with_outer_waters": [{"hydrogen_bonds_given_to_the_outer_waters": 0, "hydrogen_bonds_taken_from_them": 8, "ωB97M-V_charge_on_them_e": -0.61, "ωB97M-V_chemical_potential_less_that_with_no_outer_waters_kJ_per_mol": -26.5}, {"hydrogen_bonds_given_to_the_outer_waters": 0, "hydrogen_bonds_taken_from_them": 10, "ωB97M-V_charge_on_them_e": -0.67, "ωB97M-V_chemical_potential_less_that_with_no_outer_waters_kJ_per_mol": -29.2}, {"hydrogen_bonds_given_to_the_outer_waters": 0, "hydrogen_bonds_taken_from_them": 8, "ωB97M-V_charge_on_them_e": -0.6, "ωB97M-V_chemical_potential_less_that_with_no_outer_waters_kJ_per_mol": -18.8}]}, {"species": "[Ru(C₄H₄O₅)(H₂O)₄]⁺", "spin": "doublet", "spins_tried": ["doublet"], "ωB97M-V_⟨S²⟩": 0.753, "coordination_number": 6, "shape": "octahedral", "opposite_each_other": ["H₂O and H₂O", "H₂O and alcohol O of C₄H₄O₅", "H₂O and carboxyl O (like atom 2) of C₄H₄O₅"], "bonds_to_the_centre": [{"donor": "alcohol O of C₄H₄O₅", "B3LYP-D4_lengths_Å": [1.911], "ωB97M-V_bond_orders": [0.78]}, {"donor": "carboxyl O (like atom 2) of C₄H₄O₅", "B3LYP-D4_lengths_Å": [2.037], "ωB97M-V_bond_orders": [0.43]}, {"donor": "H₂O", "B3LYP-D4_lengths_Å": [2.059, 2.077, 2.128, 2.143], "ωB97M-V_bond_orders": [0.37, 0.34, 0.27, 0.27]}], "ωB97M-V_charges_e": {"Ru": 1.32, "C₄H₄O₅": -1.06, "H₂O, on average": 0.19}, "ωB97M-V_spin_on_the_centre": 0.84, "the_ligands'_movable_protons_are_on": {"carboxyl O (like atom 4)": 1}, "most_positive_proton": {"on": "O", "ωB97M-V_charge_e": 0.448, "B3LYP-D4_bond_length_Å": 0.973}, "ωB97M-V_levels_eV": {"highest filled": -9.138, "lowest empty": -0.575}, "ωB97M-V_dipole_D": 18.42, "ωB97M-V_SMD_solvation_energy_kJ_per_mol": -418.8, "B3LYP-D4_zero_point_energy_kJ_per_mol": 500.7, "symmetry_number": 1, "searched": {"relaxations by the learned potential": 528, "constitutions ranked by DFT": 64, "forms that DFT began to relax": 18}, "other_forms": [{"form": "[Ru(C₄H₄O₅)(H₂O)₃]⁺", "spin": "doublet", "shape": "octahedral", "donors": {"alcohol O of C₄H₄O₅": 1, "carboxyl O (like atom 4) of C₄H₄O₅": 1, "carboxyl O (like atom 2) of C₄H₄O₅": 1, "H₂O": 3}, "the_ligands'_movable_protons_are_on": {"carboxyl O (like atom 4)": 1}, "free_energy_above_it_with_no_outer_waters_kJ_per_mol": {"ωB97M-V": -0.2, "PBE0-D3(BJ)": -1.4, "r²SCAN-D4": -1.5, "LC-ωPBE-D3(BJ)": -2.2}}, {"form": "[Ru(C₄H₅O₅)(OH)(H₂O)₄]⁺", "spin": "doublet", "shape": "octahedral", "donors": {"carboxyl O (like atom 4) of C₄H₅O₅": 1, "H₂O": 4, "OH": 1}, "the_ligands'_movable_protons_are_on": {"alcohol O": 1, "carboxyl O (like atom 2)": 1}, "free_energy_above_it_with_no_outer_waters_kJ_per_mol": {"ωB97M-V": 22.8, "PBE0-D3(BJ)": 26.6, "r²SCAN-D4": 23.7, "LC-ωPBE-D3(BJ)": 29.7}}], "B3LYP-D4_harmonic_wavenumbers_cm⁻¹": "35 44 64 87 96 125 132 136 150 159 167 175 189 214 238 266 274 303 344 365 398 410 417 437 452 462 487 524 529 557 575 616 629 637 688 721 739 750 774 828 857 904 952 974 1054 1098 1178 1226 1294 1303 1313 1364 1384 1426 1588 1591 1593 1616 1659 1720 3011 3069 3117 3231 3688 3712 3725 3730 3753 3789 3795 3805", "B3LYP-D4_atoms_Å": "Ru 0.000 0.000 0.000; O 1.226 -1.284 0.707; C 1.881 -2.076 -0.267; C 1.913 -3.543 0.153; C 0.587 -4.257 0.141; O -0.502 -3.760 -0.116; O 0.709 -5.546 0.436; C 1.288 -1.867 -1.671; O 0.432 -0.901 -1.775; O 1.646 -2.563 -2.626; H 2.934 -1.746 -0.348; H 2.602 -4.111 -0.492; H 2.322 -3.620 1.174; O 1.520 1.366 -0.368; O -0.362 0.905 1.909; O -1.542 -1.341 0.253; O -1.386 1.406 -0.795; H -1.304 0.995 2.134; H -1.195 -2.265 0.107; H -2.134 1.661 -0.228; H 1.776 1.454 -1.303; H 0.030 0.401 2.642; H -1.759 1.197 -1.667; H 1.380 2.267 -0.029; H -1.938 -1.329 1.141; H -0.169 -5.976 0.428", "its_clusters_with_outer_waters": [{"hydrogen_bonds_given_to_the_outer_waters": 8, "hydrogen_bonds_taken_from_them": 5, "ωB97M-V_charge_on_them_e": 0.44, "B3LYP-D4_bonds_to_the_centre_Å": {"alcohol O of C₄H₄O₅": [1.943], "carboxyl O (like atom 2) of C₄H₄O₅": [2.049], "H₂O": [2.057, 2.061, 2.094, 2.151]}, "ωB97M-V_chemical_potential_less_that_with_no_outer_waters_kJ_per_mol": -49.9}], "the_first_cluster's_B3LYP-D4_atoms_Å": "Ru 0.000 0.000 0.000; O 1.401 -1.138 0.719; C 2.153 -1.851 -0.248; C 2.393 -3.293 0.200; C 1.142 -4.077 0.516; O 0.050 -3.873 -0.024; O 1.336 -5.018 1.406; C 1.537 -1.741 -1.649; O 0.575 -0.876 -1.760; O 1.971 -2.393 -2.601; H 3.150 -1.382 -0.353; H 2.925 -3.839 -0.597; H 3.048 -3.306 1.081; O 1.338 1.526 -0.338; O -0.574 0.862 1.885; O -1.335 -1.559 0.191; O -1.496 1.228 -0.799; H -1.499 1.215 1.824; H -0.861 -2.406 0.004; H -2.189 1.503 -0.147; H 1.294 1.907 -1.267; H -0.595 0.238 2.663; H -1.953 0.982 -1.648; H 1.262 2.268 0.320; H -1.802 -1.687 1.078; H 0.496 -5.546 1.655; O -0.716 -6.391 2.204; H -1.482 -5.789 2.018; H -0.673 -6.473 3.169; O -0.151 0.367 -4.009; H 0.152 -0.225 -3.271; H 0.162 -0.041 -4.830; O 0.995 3.147 1.760; H 0.434 3.928 1.643; H 0.385 2.432 2.047; O -2.693 0.565 -3.102; H -1.850 0.476 -3.616; H -3.174 1.304 -3.504; O -2.689 -1.987 2.373; H -3.465 -1.420 2.165; H -2.163 -1.550 3.081; O -3.066 1.717 1.315; H -3.759 1.006 1.326; H -3.500 2.549 1.557; O -0.771 -0.827 3.945; H 0.085 -1.327 3.827; H -0.753 -0.444 4.835; O 1.212 2.458 -2.813; H 0.719 1.787 -3.343; H 0.668 3.260 -2.853; O -3.730 -1.343 -1.263; H -2.857 -1.504 -0.847; H -3.526 -0.689 -1.962; O -4.645 -0.452 1.155; H -4.457 -0.748 0.226; H -5.608 -0.463 1.258; O -2.452 -4.570 1.220; H -2.595 -3.742 1.726; H -1.669 -4.372 0.669; O 1.521 -1.976 3.271; H 1.503 -1.672 2.323; H 1.503 -2.944 3.226"}], "run_times": ["a search by a learned potential (OrbMol-v2, with a cheap continuum), with single points by B3LYP-D4 in C-PCM water in PySCF, 3 runs (3 to 19 atoms): 18 to 195 s each on 8 vCPUs (AMD EPYC).", "relaxation of the likeliest forms by B3LYP-D4 in C-PCM water, in PySCF, 4 runs (19 atoms): 702 to 950 s each on 8 vCPUs (AMD EPYC, Intel Xeon).", "a search by a learned potential (OrbMol-v2, with a cheap continuum), with single points and forces by B3LYP-D4 in C-PCM water in PySCF (19 atoms): 160 s on 8 vCPUs (Intel Xeon).", "relaxation of the likeliest forms by B3LYP-D4 in C-PCM water, in PySCF, 3 runs (3 to 13 atoms): 17 to 265 s each on 4 vCPUs (AMD EPYC).", "vibrations by B3LYP-D4 in C-PCM water, in PySCF, 3 runs (3 to 13 atoms): 5 to 327 s each on 4 vCPUs (AMD EPYC).", "def2-TZVPD single points in PySCF, in four functionals in SMD water, and in ωB97M-V also in C-PCM and a vacuum, 17 runs (3 to 23 atoms): 11 to 2,106 s each on 4 vCPUs (AMD EPYC, Intel Xeon).", "vibrations by B3LYP-D4 in C-PCM water, in PySCF, 7 runs (19 to 26 atoms): 275 to 1,529 s each on 16 vCPUs (AMD EPYC).", "a search of outer waters by a learned potential (OrbMol-v2, with a cheap continuum), 10 runs (49 to 62 atoms): 779 to 1,570 s each on 32 vCPUs (AMD EPYC, Intel Xeon).", "relaxation with outer waters by B3LYP-D4 in C-PCM water, in PySCF, 8 runs (49 to 55 atoms): 631 to 1,756 s each on 16 vCPUs (AMD EPYC, Intel Xeon).", "vibrations with outer waters by B3LYP-D4 in C-PCM water, in PySCF, 30 runs (49 to 62 atoms): 943 to 6,756 s each on 32 vCPUs (AMD EPYC, Intel Xeon).", "def2-TZVPD single points in PySCF, in three functionals in SMD water, 8 runs (49 to 55 atoms): 820 to 2,246 s each on 16 vCPUs (AMD EPYC, Intel Xeon).", "a search by a learned potential (OrbMol-v2, with a cheap continuum), with single points by B3LYP-D4 in C-PCM water in PySCF (13 atoms): 95 s on 16 vCPUs (AMD EPYC).", "a search by a learned potential (OrbMol-v2, with a cheap continuum), with single points and forces by B3LYP-D4 in C-PCM water in PySCF, 7 runs (13 to 29 atoms): 152 to 3,958 s each on 16 vCPUs (AMD EPYC).", "relaxation of the likeliest forms by B3LYP-D4 in C-PCM water, in PySCF, 4 runs (29 atoms): 2,009 to 2,539 s each on 16 vCPUs (AMD EPYC).", "def2-TZVPD single points in PySCF, in four functionals in SMD water, and in ωB97M-V also in C-PCM and a vacuum, 11 runs (26 to 29 atoms): 921 to 1,818 s each on 8 vCPUs (AMD EPYC, Intel Xeon).", "vibrations by B3LYP-D4 in C-PCM water, in PySCF (29 atoms): 1,303 s on 32 vCPUs (AMD EPYC).", "relaxation with outer waters by B3LYP-D4 in C-PCM water, in PySCF, 2 runs (62 atoms): 2,444 to 3,497 s each on 32 vCPUs (AMD EPYC, Intel Xeon).", "def2-TZVPD single points in PySCF, in three functionals in SMD water, 2 runs (62 atoms): 1,932 to 2,282 s each on 32 vCPUs (AMD EPYC, Intel Xeon)."]}